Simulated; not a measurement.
{"formula": "Y2RhSi2", "space_group": "P4/mbm", "property": "relaxed structure and formation energy", "method": {"name": "r²SCAN", "program": "dft", "known_error": "On alloys and other crystals with few anions or none in our tests, it missed measured formation enthalpies by 0.05 eV per atom and volumes by 1.5% on average. Its competing phases and elements may have used any of our builds. Put on one zero, their energies agreed within 0.13 meV per atom in nine of ten, but about one magnetic run in fifty ended in another state."}, "notes": ["A learned potential took the relaxation's first steps, and DFT finished it. No distortion of lower symmetry was looked for, except any that an order of spins or orbitals brings, so the crystal may be unstable against one.", "The hull is built from a list of measured and predicted phases of these elements, in the same method. Most of those were relaxed by a learned potential and then loosely by DFT, which in a few left the potential's cell as it was.", "In our tests the cohesive energies of 22 transition metals missed by 0.4 eV per atom on average, and a compound carries its elements' errors in proportion.", "The states at the Fermi level are averaged over about 0.1 eV.", "The formation energy is relative to hcp Y (ferromagnetic in r²SCAN, unlike the real metal; the moments lower that metal by about 40 meV per Y atom), fcc Rh and diamond Si."], "values": {"formation_energy_eV_per_atom": -0.973, "energy_above_hull_meV_per_atom": 62, "cohesive_energy_eV_per_atom": 5.58, "band_gap_eV": 0.0, "states_at_fermi_level_per_eV_per_atom": 0.47, "unenhanced_sommerfeld_coefficient_mJ_per_K2_per_mol_of_atoms": 1.11, "density_g_per_cm3": 5.85, "volume_Å3_per_atom": 19.12, "magnetic_order": "none", "dimensions_of_bonding": 3, "is_polar": false, "nearest_neighbours_Å": {"Si–Si": 2.47, "Rh–Si": 2.56, "Y–Si": 2.85}, "neighbours": {"Y": "6 Si (2 at 2.85 and 4 at 3.02 Å), 5 Y (1 at 3.25 and 4 at 3.43 Å) and 4 Rh at 3.29 Å", "Rh": "4 Si at 2.56 Å and 8 Y at 3.29 Å", "Si": "1 Si at 2.47 Å, 2 Rh at 2.56 Å and 6 Y (2 at 2.85 and 4 at 3.02 Å)"}, "lowest_mixture_of_other_formulas": [{"formula": "Y3RhSi3", "space_group": "C2/m", "share_of_atoms": 0.7, "formation_energy_eV_per_atom": -0.998, "structure_is_from": "the Materials Project"}, {"formula": "YRhSi", "space_group": "Pnma", "share_of_atoms": 0.3, "formation_energy_eV_per_atom": -1.111, "structure_is_from": "the Materials Project"}], "energy_above_that_mixture_meV_per_atom": 58}, "structure": {"cell": {"a": 6.562, "c": 4.441}, "sites": [["Y", "4g", 0.1749, 0.6749, 0], ["Rh", "2b", 0, 0, 0.5], ["Si", "4h", 0.3668, 0.8668, 0.5]], "relaxed_in": "r²SCAN", "before_relaxation": {"source": "a calculated one from the Alexandria database", "space_group": "P4/mbm", "cell": {"a": 6.59, "c": 4.439}, "sites": [["Y", "4g", 0.1744, 0.6744, 0], ["Rh", "2b", 0, 0, 0.5], ["Si", "4h", 0.3667, 0.8667, 0.5]]}}, "notes_on_the_results": {"notes": ["The crystal lies 62 meV per atom above another structure of this formula, one from the Materials Project in space group C2/m. That structure has a formation energy of −1.035 eV per atom and 19.6 Å³ per atom, and is listed with 10 atoms in its primitive cell. On its own mesh of k-points, that structure's gap is zero in r²SCAN. The Materials Project or the COD lists a sample in that space group.", "No lower state came from starting with parallel or opposed spins."]}, "run_times": {"relaxation_and_ground_state": ["The learned potential PET-MAD, first guess at the structure, which DFT may not use (10 atoms): 10 s on 4 vCPUs (Intel Xeon).", "r²SCAN single point, 10 runs (10 atoms): from 8 s (200 k-points, light settings) to 21 s (160 k-points, spin-polarised, light settings) on 4 vCPUs (Intel Xeon), summing to 2.2 min.", "r²SCAN single point, 3 runs (20 atoms, spin-polarised, light settings): from 5 s (96 k-points) to 9 s (100 k-points) on 16 vCPUs, summing to 21 s.", "r²SCAN relaxation (10 atoms, 200 k-points, 4 steps): 15 s on 4 vCPUs (Intel Xeon).", "r²SCAN single point with band energies (10 atoms, 216 k-points, bands at 127 k-points): 10 s on 16 vCPUs (Intel Xeon).", "Together these used 19 vCPU-minutes."]}}